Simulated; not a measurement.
{"formula": "La2Pt4InGe3", "space_group": "P-4m2", "property": "orbital make-up of the electronic states", "method": {"name": "r²SCAN, with Löwdin's projections of the states", "program": "our DFT code", "known_error": "In our tests on 61 crystals, our DFT code and VASP agreed within 0.05 eV on a centre and 1 point on a share nine times in ten, but another choice of orbitals often changes a share by 10 to 60% of itself, and typically moves a centre by 0.1 eV, or by 0.3 for an early metal's d and 0.7 for a metal's p."}, "notes": ["Our DFT code projects the states on free atoms' orbitals, made orthogonal by Löwdin's method, and our own script averages over energy, so counts and shares are approximate.", "A shell's centre is the mean energy of the middle 80% of its filled states, over all its element's atoms, and its marks are the means around their 10% and 90% points. Its count includes its share of the bonds, so a formally empty shell has one too.", "Energies are from the Fermi level, and states are counted down to −12 eV, or −17 for La 5d, In 5s, In 5p, Ge 4s and Ge 4p. A shell may have gaps between its marks, so its centre is a mean and needn't be a level. Weight in a distant band can pull a mark far out, and the centre too.", "Densities of states are of both spins, and are converged to about 5%, except beside narrow peaks and in dips. Those at the Fermi level are averaged over about 0.1 eV, so beside a steep edge they take in its tail.", "The rest of the states lies in shells that aren't named, such as most elements' outer s, or in no orbital, as between the atoms. Most metals' empty p shells aren't projected on, so their neighbours' counts and shares take in part of that weight.", "The d shell of La is wide enough to take in part of the neighbours' states, so its weight in the filled states and at the Fermi level can be too high.", "The f shell of La is empty in the free atom, so its count is mixed in from other states, and its weight in the filled states and at the Fermi level depends much on the projection.", "These states are calculated without spin–orbit coupling, which would split In 5p and Pt 5d."], "structure": {"cell": {"a": 4.404, "c": 10.433}, "sites": [["La", "2g", 0, 0.5, 0.2435], ["Pt", "1a", 0, 0, 0], ["Pt", "1b", 0.5, 0.5, 0], ["Pt", "2g", 0, 0.5, 0.6417], ["In", "1c", 0.5, 0.5, 0.5], ["Ge", "1d", 0, 0, 0.5], ["Ge", "2g", 0, 0.5, 0.8771]], "relaxed_in": "r²SCAN", "starting_structure": "a calculated one from the Alexandria database"}, "values": {"filled_shells": {"La 5d": {"electrons_per_atom": 2.1, "centre_eV": -2.77, "lower_mark_eV": -7.7, "upper_mark_eV": -0.4}, "La 4f": {"electrons_per_atom": 0.2, "centre_eV": -2.2, "lower_mark_eV": -5.2, "upper_mark_eV": -0.3}, "Pt 5d": {"electrons_per_atom": 9.0, "centre_eV": -3.71, "lower_mark_eV": -5.4, "upper_mark_eV": -1.9}, "In 5s": {"electrons_per_atom": 1.1, "centre_eV": -6.14, "lower_mark_eV": -9.0, "upper_mark_eV": -1.6}, "In 5p": {"electrons_per_atom": 2.0, "centre_eV": -3.53, "lower_mark_eV": -8.7, "upper_mark_eV": -0.5}, "Ge 4s": {"electrons_per_atom": 1.4, "centre_eV": -9.21, "lower_mark_eV": -10.6, "upper_mark_eV": -2.9}, "Ge 4p": {"electrons_per_atom": 2.8, "centre_eV": -3.75, "lower_mark_eV": -6.3, "upper_mark_eV": -0.6}}, "states_at_the_fermi_level_per_eV_per_atom": 0.52, "mean_states_per_eV_per_atom_in_ranges_from_the_fermi_level": {"−1.5 to 0 eV": 0.51, "−0.3 to 0 eV": 0.46, "0 to 0.3 eV": 0.58, "0 to 1.5 eV": 0.41}, "shares_at_the_fermi_level_percent": {"La 5d": 28, "Pt 5d": 26, "Ge 4p": 24, "In 5p": 8, "La 4f": 4, "Ge 4s": 2, "In 5s": 1, "the rest": 7}, "states_at_the_fermi_level_per_eV_per_atom_of_its_element": {"La 5d": 0.73, "La 4f": 0.092, "Pt 5d": 0.34, "In 5s": 0.043, "In 5p": 0.43, "Ge 4s": 0.041, "Ge 4p": 0.41}}, "ground_state": {"method": "r²SCAN", "program": "our DFT code", "energy_above_hull_meV_per_atom": 25, "magnetic_order": "none"}, "notes_on_the_results": {"notes": ["Within 1.5 eV of the Fermi level the density of states, per eV and atom and averaged over about 0.1 eV, is highest (0.87) at −0.70 eV. It stays above half of that from −1.08 to +0.42 eV. Within 1.5 eV of the Fermi level it is lowest (0.30) at +1.40 eV."]}, "run_times": {"this_property": ["Our DFT code, r²SCAN single point with density of states (10 atoms, 256 k-points, 1,575-point k-mesh for the density of states): 33 s on 16 vCPUs (AMD EPYC)."]}}